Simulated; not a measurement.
{"formula": "BaSi6ON8", "space_group": "Imm2", "property": "dielectric response", "method": {"name": "r²SCAN perturbation theory, at 0 K", "program": "dft", "known_error": "In our tests against measurements, in r²SCAN, electronic permittivities of main-group and closed-shell compounds were typically 4% too high (65 crystals), and static ones under 20 were 4% off (85, mostly measured at room temperature)."}, "notes": ["The indices and the reflectance, at normal incidence, hold well below the gap and above the vibrations, and the polarisability is by Clausius and Mossotti's relation. A single permittivity is a mean over directions, and the single index and the reflectance follow from the mean electronic permittivity. The principal indices are listed lowest first, and the birefringence is their spread.", "Tensors have x along a and y in the plane of a and b, and a Born tensor is that of the atom at its site's listed position, with a row for each direction of the field. An element's sites are numbered in the structure's order.", "The listed frequencies are harmonic, at Γ and transverse, with each degenerate set given once. Stability away from Γ wasn't calculated.", "The static permittivity is for a cell that keeps its shape, so it leaves out any part from a piezoelectric strain.", "The remaining notes are on the crystal's structure and ground state.", "The gap in r²SCAN is typically 20 to 30% too narrow, by our tests."], "values": {"static_permittivity": 11.7, "electronic_permittivity": 3.97, "ionic_permittivity": 7.7, "refractive_index": 1.99, "principal_refractive_indices": [1.987, 1.993, 2.002], "birefringence": 0.015, "reflectance_below_the_gap": 0.11, "electronic_polarisability_Å3_per_formula_unit": 22.7, "static_permittivity_tensor": [[11.7, 0, 0], [0, 11.9, 0], [0, 0, 11.4]], "electronic_permittivity_tensor": [[3.95, 0, 0], [0, 3.97, 0], [0, 0, 4.01]], "born_charges_e": [{"site": "Ba", "mean": 2.78, "tensor": [[2.84, 0, 0], [0, 2.72, 0], [0, 0, 2.77]]}, {"site": "Si1", "mean": 3.3, "tensor": [[3.35, 0, 0], [0, 3.06, 0.1], [0, 0.13, 3.48]]}, {"site": "Si2", "mean": 3.29, "tensor": [[3.13, -0.06, -0.04], [0, 3.55, -0.13], [-0.07, -0.07, 3.18]]}, {"site": "O", "mean": -2.19, "tensor": [[-1.43, 0, 0], [0, -3.45, 0], [0, 0, -1.68]]}, {"site": "N1", "mean": -2.54, "tensor": [[-2.11, 0, -0.22], [0, -3.54, 0], [-0.15, 0, -1.96]]}, {"site": "N2", "mean": -2.52, "tensor": [[-3.03, 0, 0], [0, -1.78, 0.04], [0, 0.01, -2.75]]}, {"site": "N3", "mean": -2.55, "tensor": [[-2.59, 0.51, 0.14], [0.55, -2.24, 0.35], [0.06, 0.38, -2.84]]}], "infrared_active_frequencies_cm-1": [76, 77, 78, 192, 247, 266, 290, 328, 336, 349, 386, 397, 433, 443, 460, 484, 495, 516, 592, 638, 640, 677, 679, 689, 766, 850, 853, 875, 913, 924, 927, 972, 973, 998, 1103, 1157], "permittivity_that_each_adds": [1.71, 1.49, 1.2, 0.02, 0.01, 0.16, 0.0, 0.0, 0.0, 0.12, 0.39, 0.0, 0.06, 0.23, 0.33, 0.07, 0.01, 0.03, 0.14, 0.02, 0.01, 0.0, 0.06, 0.01, 0.01, 0.48, 0.48, 0.08, 0.1, 0.05, 0.0, 0.23, 0.05, 0.0, 0.09, 0.06], "other_optical_frequencies_cm-1": [280, 342, 356, 399, 529, 832, 860, 979, 1146], "highest_polar_longitudinal_frequency_cm-1": 1238}, "structure": {"cell": {"a": 8.121, "b": 9.716, "c": 4.841}, "sites": [["Ba", "2a", 0, 0, 0], ["Si", "4d", 0, 0.3389, 0.4616], ["Si", "8e", 0.1959, 0.3406, 0.9653], ["O", "2b", 0, 0.5, 0.3791], ["N", "4c", 0.2281, 0, 0.4358], ["N", "4d", 0, 0.3121, 0.8112], ["N", "8e", 0.1747, 0.2776, 0.3038]], "relaxed_in": "r²SCAN", "starting_structure": "a calculated one from the Materials Project"}, "ground_state": {"method": "r²SCAN", "program": "dft", "energy_above_hull_meV_per_atom": 0, "magnetic_order": "none"}, "notes_on_the_results": {"notes": ["Of the 7.70 that the ions add to the mean permittivity, 1.71 comes from the vibration at 76 cm⁻¹ (kinetic energy 68% Ba, 16% Si and 14% N), 1.49 from that at 77 cm⁻¹ (67% Ba, 17% Si and 14% N) and 1.20 from that at 78 cm⁻¹ (67% Ba, 18% Si and 14% N). The polar vibrations' mean frequency, weighted by what each adds and taken over inverse squares, is 101 cm⁻¹.", "The lowest optical vibration's kinetic energy is 68% Ba, 16% Si and 14% N, and the highest one's 61% O, 22% N and 17% Si."]}, "run_times": {"this_property": ["r²SCAN DFPT Γ-point phonons, permittivity and Born charges with their ground state (16 atoms, 45 k-points, 96-point k-mesh for the field's response in a reduced basis): 3.3 min on 16 vCPUs (Intel Xeon)."]}}